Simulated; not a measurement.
{"title": "HF splitting its H–F bond, from starts over GaF₂ and As, on bare In₀.₅Ga₀.₅As(110) (after 2 HF)", "sort": "a cation's further halogenation", "process": "chemical etching, by neutral molecules or atoms in a vacuum, with no ions, light or solvent", "equation": "*GaF₂ + HF(g) → *GaF₂–F + H (on 1 As)", "notation": "A star marks an atom that is bound to the rest of the solid, a dot a dangling bond, and (g) one molecule or atom in the gas. A cation is written with every halogen that touches it, shared ones included, and without its other anions, so that isn't its valence.", "surface": "bare In₀.₅Ga₀.₅As(110). The surface had already been through *Ga + *As + HF(g) → *Ga–F + *As–H. Then came *GaF + *As + HF(g) → *GaF–F + *As–H. Each earlier step gave the lowest such product that a search found, whatever its barrier.", "molecules": ["HF, hydrogen fluoride"], "series": [{"series": "A molecule parts over two of the surface's atoms (the etchant: HF; the proton's relay: none; the earlier steps: 2 × HF on one cation; the atoms to which its halves are drawn: a cation and As)", "what_changes": "the surface and its site", "here": "bare In₀.₅Ga₀.₅As(110); Ga and As"}, {"series": "A molecule parts over two of the surface's atoms (the etchant: HF; the proton's relay: none; the surface: bare In₀.₅Ga₀.₅As(110); the atoms to which its halves are drawn: Ga and As; the earlier steps' gas: HF)", "what_changes": "the number of earlier steps on that atom", "here": "2"}, {"series": "A molecule parts over two of the surface's atoms (the etchant: HX; the proton's relay: none; the surface: bare In₀.₅Ga₀.₅As(110); the earlier steps: 2 × HX on one Ga; the atoms to which its halves are drawn: Ga and As)", "what_changes": "the halogen X", "here": "F"}], "method": {"slab": "The slab was cut from the bulk crystal, with 5 atomic layers and a bare, relaxed back. The lowest 2 are held. For this record DFT relaxed all but the 24 held atoms of the slab's 64 (Ga₁₅In₁₅As₃₀H₂F₂), in a periodic cell of 10.16 by 14.35 Å at 90° (1.46 nm²) that is 25 Å high. The cell's sides and the held atoms' places were set beforehand, with our DFT code, another plane-wave PAW code.", "dft": "Plane-wave PAW DFT in VASP 6.6.1, with a cutoff of 500 eV, a 2×2 mesh of k-points shifted from Γ by 0.5 and 0.5 of a step, Gaussian smearing of 0.01 eV and a dipole correction. Each gas is one molecule in a box, at the same cutoff. The PAW datasets are VASP's As_GW, As_d, F_GW_new, Ga_d, H_GW and In_d, whose projectors are applied in real space on slabs. Of an element's two, the one with the d shell as valence is for its atoms in the bonds that the search named, those that leave, those bound to N, O or F before the step, and a gas's. Structures were converged on r²SCAN+rVV10's own forces, to 0.045 eV/Å unless a doubt says otherwise, by our optimiser, in which a learned potential only chooses the next point. Each energy is then a single point from a fresh start, with its total moment held at a whole number. Where a closed shell on a slab had orbitals that polarise easily, or a narrow gap, a start with opposed moments was tried too, and a triplet if that won, if the gap was narrow or, in r²SCAN+rVV10, if one atom had filled and empty levels close together. A molecule with a small gap was tried at other total moments. Other methods began from r²SCAN+rVV10's moments, and on a slab kept an open shell's total. The lowest state is given, and that search can miss a lower one. The values in HSE06-D3(BJ), rev-vdW-DF2 and RPBE are such single points on r²SCAN+rVV10's structures, and not those methods' own minima or saddles. RPBE has no dispersion term, so can put a state that dispersion binds, as it does a large adsorbed molecule, far too high. Short launches in RPBE start each run, seed its spins, and print the charges of r²SCAN+rVV10's orbitals, which they then hold still. Their energies and forces, of which VASP can warn, aren't used. HSE06's exact exchange is on VASP's coarser grid (PRECFOCK = Fast), which by an estimate puts about 1% of such cases off by 0.02 to 0.05 eV, or over 10% of a small value.", "search": "Paths were searched with the potential PET-MAD (PET-MAD-S 1.6, learned from r²SCAN without spin), with D3(BJ) added. From 3 choices of reacting atoms it relaxed 95 poses with the bonds half made, tried to climb from 14 of them to saddles, and drove the bonds from 10 other starts, and found 18 paths, repeats included. The choices were of these sorts: over two bonded atoms; over two atoms that aren't bonded. 3 of the lowest paths were then tried in DFT. Those counts are of one of this case's two tries. Each saddle has a negative curvature in DFT, and was followed down on both sides. A lower path, or another reaction altogether, may exist. Any barrier between the gas and the path's start wasn't searched for in DFT. Beside those counts, a second search from 29 new starts, with another learned potential, offered DFT two further paths. ", "zero_point_terms": "They are harmonic, from the vibrations of 11 atoms at and around the reacting bonds, with all the others held. DFT's are from central differences of 0.03 Å, which soften the turning of an X–H, so that a free H₂'s or HF's reads up to about 200i cm⁻¹. "}, "known_errors": ["This sort of step hasn't been checked against measurements. Where 17 saddles from the same search were set against experiments, mostly for small molecules on silicon and metals, r²SCAN+rVV10's energy from the gas was off by 0.38 eV on average (70% of their mean size), and too low in 16. These checks, and any counts of repeated searches, are from calculations in our DFT code, another code. The quickest 26 of 28 steps that were searched afresh in both codes had the same sort of outcome, though in one a search found only a part of the path. Their r²SCAN+rVV10 barriers and other energies differed by a mean 0.018 eV (under 2%), and by at most 0.05 eV but for two reaction energies (0.13 and 0.28 eV), whose searches probably found different products. The other 2 weren't compared.", "In a random 44 steps with a whole barrier, a harder search from another seed moved that by a mean 0.04 eV (3%), and lowered no highest saddle by over 0.05 eV, but in two it found only a barrier 0.3 or 0.5 eV (5 or 48%) higher. Of eight with a partial or stray path, it lowered one by 1.05 eV (75% of those barriers' mean). Of 11 with no barrier, it gave a saddle in one. ", "Energies are electronic ones, extrapolated to no smearing, with no zero-point, thermal or entropy terms and no spin–orbit coupling. They hold for this slab and coverage, and the slab's size wasn't varied for this case.", "A surface that earlier steps prepared may not be in its lowest form. "], "doubts": ["The alloy is modelled as ordered, with alternate cube planes of In and Ga, so that the two alternate along the face's chains.", "Some of these results are doubtful; see the notes after them."], "reacting_bonds": {"mechanism_searched": "The molecule's F goes to Ga. Its H is drawn towards As, but may end elsewhere.", "site_and_mechanism": "over two atoms that aren't bonded", "bonds_to_form": ["Ga55–F65"], "bonds_to_break": ["F65–H66"], "pairs_that_the_search_drew_together": ["As51–H66"]}, "outcome": "One saddle was found on the path. The H goes to an As across the trough, and one of the Ga's F atoms comes to bridge to an In. That product lies 0.43 eV above the one with the H on the Ga's own As, in r²SCAN+rVV10, and easily goes back. ", "values": [{"quantity": "barrier", "definition": "The energy of the saddle less that of the adsorbed complex. The path itself starts 0.61 eV above the latter, and no barrier between those two was calculated.", "eV": {"r²SCAN+rVV10": 1.56, "HSE06-D3(BJ)": 1.85, "rev-vdW-DF2": 1.45, "RPBE": 1.64}, "agreement": "The slab's 3 methods with dispersion span 0.40 eV, or 26% of r²SCAN+rVV10's value.", "zero_point_term_to_add_eV": {"r²SCAN+rVV10": -0.13}}, {"quantity": "saddle's energy from the gas", "definition": "The energy of the saddle less that of the reactants apart. It's negative where the saddle lies below the gas's level.", "eV": {"r²SCAN+rVV10": 0.41, "HSE06-D3(BJ)": 0.77, "rev-vdW-DF2": 0.51, "RPBE": 1.06}, "agreement": "The slab's 3 methods with dispersion agree on the sign, and span 0.36 eV, or 88% of r²SCAN+rVV10's value. RPBE, without dispersion, has the same sign as r²SCAN+rVV10.", "zero_point_term_to_add_eV": {"r²SCAN+rVV10": -0.07}}, {"quantity": "reverse barrier", "definition": "The energy of the saddle less that of the path's end.", "eV": {"r²SCAN+rVV10": 0.28, "HSE06-D3(BJ)": 0.34, "rev-vdW-DF2": 0.25, "RPBE": 0.34}, "agreement": "The slab's 3 methods with dispersion span 0.09 eV, or 32% of r²SCAN+rVV10's value.", "zero_point_term_to_add_eV": {"r²SCAN+rVV10": -0.06}}, {"quantity": "adsorption energy", "definition": "The energy of the adsorbed complex less that of the reactants apart. It's negative where the gas binds, before it reacts. Only places near the reacting sites were searched.", "eV": {"r²SCAN+rVV10": -1.15, "HSE06-D3(BJ)": -1.08, "rev-vdW-DF2": -0.94, "RPBE": -0.59}, "agreement": "The slab's 3 methods with dispersion agree on the sign, and span 0.21 eV, or 18% of r²SCAN+rVV10's value. RPBE, without dispersion, has the same sign as r²SCAN+rVV10.", "zero_point_term_to_add_eV": {"r²SCAN+rVV10": 0.06}}, {"quantity": "reaction energy", "definition": "The energy of the path's end less that of the reactants apart. It's negative where the step releases energy. The product is the minimum in which this path ends, and may not be the lowest.", "eV": {"r²SCAN+rVV10": 0.13, "HSE06-D3(BJ)": 0.43, "rev-vdW-DF2": 0.26, "RPBE": 0.72}, "agreement": "The slab's 3 methods with dispersion agree on the sign, and span 0.30 eV, or 231% of r²SCAN+rVV10's value. RPBE, without dispersion, has the same sign as r²SCAN+rVV10.", "zero_point_term_to_add_eV": {"r²SCAN+rVV10": -0.01}}, {"quantity": "reaction energy to the lowest product found", "definition": "The energy of the same bond's splitting, to the lowest product of a separate search over sites and conformers, which a learned potential proposed and DFT relaxed. No path to that product is given. This case's series take this value. Its route or site: over two bonded atoms. In it Ga55 is bonded to F65, F61, F63 and As58; As58 is bonded to H66, Ga55, In53 and In42; F65 is bonded to Ga55; H66 is bonded to As58. The lowest product also has In53–F63 formed, and As46–Ga55 and In52–F61 parted, which its energy includes.", "eV": {"r²SCAN+rVV10": -0.35, "HSE06-D3(BJ)": -0.27, "rev-vdW-DF2": -0.23, "RPBE": -0.16}, "agreement": "The slab's 3 methods with dispersion agree on the sign, and span 0.12 eV, or 34% of r²SCAN+rVV10's value. RPBE, without dispersion, has the same sign as r²SCAN+rVV10."}], "rate_constants": {"about": "log₁₀ of rates in s⁻¹ over one saddle at one site, by harmonic transition-state theory. Each takes its method's energies, and r²SCAN+rVV10's quantum vibrations of the atoms that the zero-point terms cover, with those under 50 cm⁻¹ raised to that. The spread is that of the methods with dispersion. It isn't the whole error, since tunnelling, other paths, anharmonic motion and the other atoms' entropy are left out. None is given where a barrier is too low for the theory, or from a molecule that the method binds by under 3kT. They haven't been checked against measurements, and aren't rates of growth or etching.", "tables": [{"of": "From the gas over the saddle. It's for a free site and an ideal gas at 1 Torr, and holds while adsorbed molecules mostly desorb again. None is given where they would mostly fill the site.", "rates": [{"celsius": 250, "log10_per_second": {"r²SCAN+rVV10": null, "HSE06-D3(BJ)": -4.6, "rev-vdW-DF2": -2.1, "RPBE": -7.4}}, {"celsius": 600, "log10_per_second": {"r²SCAN+rVV10": 0.2, "HSE06-D3(BJ)": -1.9, "rev-vdW-DF2": -0.3, "RPBE": -3.5}, "spread_in_decades": 2.1}]}, {"of": "From the adsorbed complex over the saddle. The molecule can desorb instead, so this doesn't rank gases by how readily they react.", "rates": [{"celsius": 25, "log10_per_second": {"r²SCAN+rVV10": -12.0, "HSE06-D3(BJ)": -16.9, "rev-vdW-DF2": -10.1, "RPBE": -13.4}, "spread_in_decades": 6.8}, {"celsius": 250, "log10_per_second": {"r²SCAN+rVV10": -1.4, "HSE06-D3(BJ)": -4.2, "rev-vdW-DF2": -0.4, "RPBE": -2.2}, "spread_in_decades": 3.8}, {"celsius": 600, "log10_per_second": {"r²SCAN+rVV10": 4.3, "HSE06-D3(BJ)": 2.6, "rev-vdW-DF2": 4.9, "RPBE": 3.8}, "spread_in_decades": 2.3}]}, {"of": "Backwards from the path's end over the saddle.", "rates": [{"celsius": 25, "log10_per_second": {"r²SCAN+rVV10": 8.5, "HSE06-D3(BJ)": 7.4, "rev-vdW-DF2": 8.9, "RPBE": 7.4}, "spread_in_decades": 1.5}, {"celsius": 250, "log10_per_second": {"r²SCAN+rVV10": 10.1, "HSE06-D3(BJ)": 9.4, "rev-vdW-DF2": 10.3, "RPBE": 9.4}, "spread_in_decades": 0.9}, {"celsius": 600, "log10_per_second": {"r²SCAN+rVV10": 10.9, "HSE06-D3(BJ)": 10.6, "rev-vdW-DF2": 11.1, "RPBE": 10.6}, "spread_in_decades": 0.5}]}]}, "notes": ["The search met a form of the surface 0.04 eV below the one that it began from, and energies count from the lower. A state that doesn't share that form may be too high by about as much."], "states": {"about": "All of these are r²SCAN+rVV10's, unless a key names another method. An atom's number is its place in the cell, and a bonded neighbour is any atom within about 1.3 times the sum of the covalent radii, which at a saddle can be a mere contact. Energies count from the surface before the step, with any arriving gas far away. An imaginary wavenumber is from DFT's curvature along a direction that the optimiser's model gave, so its size is roughly a lower limit. Stiff vibrations are the harmonic ones above 1300 cm⁻¹, of the atoms around the reacting bonds alone. A slab's gap and edges are those of the whole thin slab at its k-points, surface states and underside included, so they aren't the material's own. Those points omit Γ, so they can overstate even the slab's gap, and serve only to compare states. Where a molecule has no bound empty level, its LUMO is a state of its box. The dipole is the whole cell's, and is positive where its positive end is on top. Bader's charges are from VASP's smooth valence density, in basins that critic2 found, and in tests lay up to 0.23 e from those of our DFT code (about 6% of Si's, and 10% of H's). ", "in_order": [{"state": "the surface before the step", "is": "a minimum", "bonded_neighbours_Å": {"As51": "Ga57 2.40, Ga43 2.49, In54 2.62", "Ga55": "F63 1.80, F61 1.90, As46 2.43, As58 2.45"}, "bader_charges_e": {"As51": -0.55, "Ga55": 1.31}, "gap_eV": {"r²SCAN+rVV10": 1.68, "HSE06-D3(BJ)": 2.03}, "band_edges_from_the_vacuum_eV": {"r²SCAN+rVV10": {"highest_filled": -5.58, "lowest_empty": -3.9}, "HSE06-D3(BJ)": {"highest_filled": -5.75, "lowest_empty": -3.72}}, "dipole_e_Å": -0.15}, {"state": "the arriving gas", "is": "a molecule of HF", "lengths_Å": {"F65–H66": 0.92}, "stiff_vibrations_per_cm": [4055], "bonded_neighbours_Å": {"F65": "H66 0.92", "H66": "F65 0.92"}, "bader_charges_e": {"F65": -0.77, "H66": 0.77}, "homo_lumo_gap_eV": {"r²SCAN+rVV10": 9.72, "HSE06-D3(BJ)": 10.73}}, {"state": "the adsorbed complex", "is": "a minimum off the path, the lowest that was found with the gas whole, which may lie at another site", "energy_eV": -1.15, "lengths_Å": {"F65–H66": 1.03, "F65–In52": 2.27, "H66–F61": 1.31}, "stiff_vibrations_per_cm": [2123], "bonded_neighbours_Å": {"In52": "F65 2.27, As49 2.57, As37 2.59, As60 2.67", "F61": "Ga55 1.88", "F65": "H66 1.03, In52 2.27", "H66": "F65 1.03"}, "bader_charges_e": {"In52": 0.96, "F61": -0.77, "F65": -0.8, "H66": 0.77, "sum over the atoms from the gas": -0.04}, "gap_eV": {"r²SCAN+rVV10": 1.67, "HSE06-D3(BJ)": 2.04}, "dipole_e_Å": -0.11, "other_bonds_since_the_reactants": "In52–F65 formed, and In52–F61 parted"}, {"state": "the path's start", "is": "a minimum", "energy_eV": -0.54, "lengths_Å": {"Ga55–F65": 4.08, "F65–H66": 0.95, "As51–H66": 3.36}}, {"state": "the saddle", "is": "a saddle", "energy_eV": 0.41, "lengths_Å": {"Ga55–F65": 1.93, "F65–H66": 1.39, "As51–H66": 1.67}, "angles_deg": {"H66–F65–Ga55": 120}, "imaginary_wavenumber_per_cm": 592, "bonded_neighbours_Å": {"As51": "H66 1.67, Ga57 2.40, Ga43 2.50, In54 2.70", "Ga55": "F65 1.93, F61 2.01, F63 2.04, As46 2.45, As58 2.51", "F65": "Ga55 1.93", "H66": "As51 1.67"}, "bader_charges_e": {"As51": -0.58, "Ga55": 1.41, "F65": -0.72, "H66": 0.27, "sum over the atoms from the gas": -0.45}, "gap_eV": {"r²SCAN+rVV10": 1.58, "HSE06-D3(BJ)": 1.96}, "dipole_e_Å": -0.08, "other_bonds_since_the_reactants": "In53–F63 formed"}, {"state": "the path's end", "is": "a minimum", "energy_eV": 0.13, "lengths_Å": {"Ga55–F65": 1.8, "F65–H66": 2.68, "As51–H66": 1.51}, "stiff_vibrations_per_cm": [2194], "bonded_neighbours_Å": {"As51": "H66 1.51, Ga57 2.43, Ga43 2.51, In54 2.69", "Ga55": "F65 1.80, F61 2.07, F63 2.17, As58 2.49, As46 2.49", "F65": "Ga55 1.80", "H66": "As51 1.51"}, "bader_charges_e": {"As51": -0.31, "Ga55": 1.41, "F65": -0.74, "H66": -0.13, "sum over the atoms from the gas": -0.87}, "gap_eV": {"r²SCAN+rVV10": 1.54, "HSE06-D3(BJ)": 1.92}, "dipole_e_Å": -0.19, "other_bonds_since_the_reactants": "In53–F63 formed, and Ga55–F63 parted"}]}, "structures": {"about": "Positions in Å of the reacting groups and the atoms that hold them, with the vacuum along +z. The minima and saddles are r²SCAN+rVV10's. The slab is periodic in its plane, so two bonded atoms may be printed a cell apart.", "the path's start": "Ga43 6.71 12.98 12.58; As46 5.87 15.29 12.51; As51 6.09 12.14 14.84; In54 7.04 9.77 14.25; Ga55 6.25 16.49 14.58; Ga57 3.78 11.99 14.19; As58 6.17 18.89 15.03; F61 7.70 15.44 15.19; F63 5.00 15.83 15.76; F65 4.74 13.90 17.35; H66 4.94 14.63 16.79", "the saddle": "Ga43 6.72 13.05 12.44; As46 5.84 15.30 12.51; As51 5.95 12.07 14.61; In54 7.16 9.67 14.34; Ga55 6.00 16.31 14.74; Ga57 3.61 11.99 14.11; As58 6.32 18.77 15.10; F61 7.78 15.43 15.07; F63 4.02 16.75 14.98; F65 5.51 14.78 15.81; H66 5.93 13.51 15.45", "the path's end": "Ga43 6.76 13.10 12.45; As46 5.85 15.34 12.63; As51 5.95 11.83 14.46; In54 7.20 9.46 14.30; Ga55 5.99 16.39 14.88; Ga57 3.55 12.02 14.15; As58 6.31 18.85 15.10; F61 7.75 15.34 15.08; F63 3.87 16.90 14.93; F65 5.44 15.24 16.15; H66 6.30 12.76 15.60"}, "notes_on_the_results": {"doubts": ["The path's start lies 0.61 eV above the adsorbed complex. No path up to it was converged, so a higher saddle may lie there."]}, "run_times": ["search for the lowest product with the learned potential PET-MAD and D3(BJ), 3 runs (62 to 66 atoms): 90 to 197 s each on 16 vCPUs (AMD EPYC, Intel Xeon).", "r²SCAN+rVV10 relaxation in VASP, with the learned potential PET-MAD choosing the steps, 18 runs (60 to 66 atoms): 774 to 2,617 s each on 32 vCPUs (AMD EPYC, Intel Xeon).", "r²SCAN+rVV10 single point in VASP, after a rough start in RPBE, 27 runs (60 to 66 atoms): 881 to 2,552 s each on 32 vCPUs (AMD EPYC, Intel Xeon).", "r²SCAN+rVV10 relaxation of a molecule in VASP, with the learned potential PET-MAD choosing the steps (2 atoms): 112 s on 8 vCPUs (AMD EPYC).", "r²SCAN+rVV10 single point of a molecule in VASP, after a rough start in RPBE (2 atoms): 94 s on 8 vCPUs (AMD EPYC).", "relaxations with the learned potential PET-MAD and D3(BJ) (64 atoms): 122 s on 8 vCPUs (AMD EPYC).", "search for the step's paths with the learned potential PET-MAD and D3(BJ) (66 atoms): 1,897 s on 16 vCPUs (AMD EPYC).", "starts for a second search with the learned potential PET-MAD and D3(BJ) (66 atoms): 191 s on 8 vCPUs (AMD EPYC).", "searches for saddles and their ends with a learned potential, and not DFT (66 atoms): 59 s on one shared H100.", "single points on a second search's paths with the learned potential PET-MAD and D3(BJ) (66 atoms): 51 s on 4 vCPUs (Intel Xeon).", "r²SCAN+rVV10 search for saddles and their ends in VASP, with the learned potential PET-MAD choosing the steps, 2 runs (66 atoms): 17,526 to 18,629 s each on 32 vCPUs (AMD EPYC).", "rev-vdW-DF2 single point in VASP, after a rough start in RPBE, 11 runs (64 to 66 atoms): 732 to 1,625 s each on 32 vCPUs (AMD EPYC, Intel Xeon).", "RPBE single point in VASP, after a rough start in RPBE, 11 runs (64 to 66 atoms): 600 to 1,077 s each on 32 vCPUs (AMD EPYC, Intel Xeon).", "HSE06-D3(BJ) single point in VASP, after a rough start in RPBE, 11 runs (64 to 66 atoms): 9,010 to 21,575 s each on 32 vCPUs (AMD EPYC, Intel Xeon).", "rev-vdW-DF2 single point of a molecule in VASP, after a rough start in RPBE (2 atoms): 34 s on 8 vCPUs (AMD EPYC).", "RPBE single point of a molecule in VASP, after a rough start in RPBE (2 atoms): 20 s on 8 vCPUs (AMD EPYC).", "HSE06-D3(BJ) single point of a molecule in VASP, after a rough start in RPBE (2 atoms): 30 s on 8 vCPUs (AMD EPYC).", "r²SCAN+rVV10 force constants by finite differences in VASP, 12 runs (64 to 66 atoms): 5,684 to 28,937 s each on 32 vCPUs (AMD EPYC, Intel Xeon).", "r²SCAN+rVV10 force constants by finite differences in VASP (2 atoms): 263 s on 8 vCPUs (AMD EPYC).", "r²SCAN+rVV10 search for a saddle and its ends in VASP, with the learned potential PET-MAD choosing the steps (66 atoms): 10,265 s on 32 vCPUs (Intel Xeon)."]}